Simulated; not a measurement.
{"formula": "MgMoO4", "space_group": "C2/m", "property": "point defect", "of": {"defect": "interstitial H"}, "method": {"name": "HSE06 supercell at one k-point, with the atoms held where r²SCAN left them after a search in PBEsol, and corrected for its size", "program": "VASP 6.6.1, with our DFT code for the band gap and the permittivities, and pydefect 0.10.1 for the correction", "known_error": "This sort of defect wasn't checked systematically, but donors' levels deeper than 0.1 eV were 0.3 eV from measured ones on average, and anion vacancies' 0.5 eV."}, "notes": ["Charges from +1 to −1 were calculated, in a supercell of 96 atoms whose images lie 10.6 Å apart. There, at one mean-value k-point, away from Γ, VASP relaxed eleven defect structures with PBEsol, and then, with r²SCAN, the best at each charge that the defect held. A relaxation stops, often at its first step in the second functional, once it is predicted to gain under 4 meV more in the first or 8 meV in the second, and that gain is counted. One that runs out of steps may have up to 50 meV left. The size correction (after Kumagai and Oba) uses a static permittivity of 6.8 to 7.3 by axis.", "Only its likeliest places were calculated, so a lower one may have been missed. Only the nearest neighbours are listed, so longer bonds may be left out.", "The remaining notes are on the crystal's structure and ground state.", "In a wide-gap oxide of Ti, V, Nb, Ta, Mo or W, the gap in r²SCAN is typically 0 to 15% below the measured edge of absorption, by our tests."], "caution": "Some of these results are doubtful; see the notes after them.", "structure": {"cell": {"a": 10.289, "b": 9.276, "c": 7.042, "beta": 107.12}, "sites": [["Mg", "4g", 0, 0.1793, 0], ["Mg", "4i", 0.201, 0, 0.3579], ["Mo", "4h", 0, 0.2496, 0.5], ["Mo", "4i", 0.2697, 0, 0.905], ["O", "4i", 0.1407, 0, 0.0392], ["O", "4i", 0.1995, 0, 0.6453], ["O", "8j", 0.0417, 0.1527, 0.3037], ["O", "8j", 0.1343, 0.3441, 0.0282], ["O", "8j", 0.1419, 0.3555, 0.6084]], "relaxed_in": "r²SCAN", "starting_structure": "a measured one from the Crystallography Open Database"}, "values": {"host_band_gap_eV": 5.2, "stable_charges": [1, 0, -1], "transition_levels": [{"charges": "+1/0", "above_valence_band_eV": 3.49, "below_conduction_band_eV": 1.71}, {"charges": "0/-1", "above_valence_band_eV": 5.13, "below_conduction_band_eV": 0.06}]}, "ground_state": {"method": "r²SCAN", "program": "our DFT code", "energy_above_hull_meV_per_atom": 0, "magnetic_order": "none"}, "notes_on_the_results": {"notes": ["VASP then ran HSE06 on three of the defect's structures and on the perfect cell, with the atoms held. Those are the states that were stable in r²SCAN or might become so, and the hybrid hasn't tested any other charge. The valence-band top is the perfect cell's highest level, moved by r²SCAN's step from its k-point to the true top, and the gap of 5.2 eV is HSE06's by our DFT code.", "As the Fermi level rises through the gap, the defect's charge goes from +1 to 0, then −1. (+1/0) lies 3.49 eV above the valence-band top and 1.71 eV below the conduction-band bottom. (0/−1) lies 5.13 eV above the valence-band top and 0.06 eV below the conduction-band bottom.", "Counting from the valence-band top, the study from r²SCAN's energies, in the same gap, has (+1/0) at 3.62 eV; (0/−1) at 4.74 eV.", "At a charge of +1, it has 1 O at 1.04 Å. At a charge of 0, with one unpaired electron and 83% of the atoms' spin on one Mo, it has 1 O at 0.99 Å. At a charge of −1, it has 1 Mo at 1.77 Å.", "The level (0/−1) lies so near the conduction-band bottom that the charge −1 may not be stable. In the study in r²SCAN, the last electron at a charge of −1 is bound hardly more deeply, if at all, than one that traps itself in the perfect crystal, which gains 0.89 eV with its self-interaction avoided. So it may belong or pass to the host, and that charge may not be stable. In such a compound of Mo, HSE06's gap may be too wide as well as too narrow, and the levels' depths err with it."]}, "run_times": {"this_property": ["Our DFT code, r²SCAN single point (24 atoms, 36 k-points): 21 s on 4 vCPUs (Intel Xeon Platinum 8259CL).", "Our DFT code, HSE06 single point with band energies (24 atoms, 18 k-points, bands at 5 k-points): 87 s on 16 vCPUs (AMD EPYC).", "Our DFT code, r²SCAN single point with band energies (24 atoms, 75 k-points, bands at 4 k-points): 7 s on 16 vCPUs (AMD EPYC).", "Our DFT code, r²SCAN DFPT Γ-point phonons, permittivity and Born charges with their ground state (24 atoms, 36 k-points, further k-points of its own for the field's response): 3.5 min on 4 vCPUs (Intel Xeon Platinum 8375C).", "pydefect, finite-size charge corrections, 13 runs: 2 to 4 s each on 4 vCPUs, summing to 33 s.", "Its runs, timed or not, include those on the perfect crystal, and the semilocal search for the defect's structures."]}}